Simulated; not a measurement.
{"formula": "GaGeSe3", "space_group": "P-31m", "property": "spin–orbit splittings at the band edges", "method": {"name": "r²SCAN with spin–orbit coupling", "program": "dft", "known_error": "In our tests on 11 semiconductors with no atom heavier than tellurium, r²SCAN's split-off energies were typically 5% under the measured ones (in Carrier and Wei, arXiv:cond-mat/0403409), while its gaps are usually too narrow, and its spin splittings have had only one test against measurement (Sakano et al., arXiv:1205.3005)."}, "notes": ["The bands, and so the gap, were made self-consistent with spin–orbit coupling, with no atom moved.", "The crystal has an inversion, which with time reversal keeps every level twofold, so no band's spins are split.", "Coordinates of k are in the reciprocal axes of the conventional cell."], "caution": "The crystal's structure or ground state is in some doubt; see the notes after the results.", "structure": {"cell": {"a": 6.398, "c": 6.702}, "sites": [["Ga", "2c", "1/3", "2/3", 0], ["Ge", "2e", 0, 0, 0.1751], ["Se", "6k", 0.3606, 0, 0.2487]], "relaxed_in": "r²SCAN+rVV10", "starting_structure": "a calculated one from the Alexandria database"}, "values": {"r²SCAN_gap_without_the_coupling_eV": 0.93, "r²SCAN_gap_with_the_coupling_eV": 0.93, "valence_top_at": "near k = (0.31, 0.18, 0.1)", "conduction_bottom_at": "Γ", "valence_spin_splitting_meV": 0, "valence_spin_splitting_coefficient_α_eV_Å": 0, "conduction_spin_splitting_meV": 0, "conduction_spin_splitting_coefficient_α_eV_Å": 0}, "ground_state": {"method": "r²SCAN+rVV10", "program": "dft", "energy_above_hull_meV_per_atom": 69, "magnetic_order": "none"}, "notes_on_the_results": {"notes": ["Without the coupling, neither edge is a threefold level that lies clear of the other bands, so no split-off energy is given.", "The remaining notes are on the crystal's structure and ground state.", "At its size, the gap in r²SCAN+rVV10 is typically 20 to 40% too narrow, by our tests, and can be under half the real one."]}, "run_times": {"this_property": ["r²SCAN single point, 2 runs (10 atoms): 8 s (4×4×4 k-mesh) and 19 s (192 k-points) on 4 vCPUs (AMD EPYC).", "r²SCAN single point with band energies (10 atoms, 5×5×5 k-mesh, bands at 95 k-points): 11 s on 16 vCPUs (AMD EPYC).", "r²SCAN single point with band energies, 2 runs (10 atoms, 5×5×5 k-mesh): 10 s (bands at 12 k-points) and 15 s (bands at 22 k-points) on 4 vCPUs (AMD EPYC).", "r²SCAN+SOC single point with band energies (10 atoms, 81 k-points, with a search for the band edges over many further k-points): 14 s on 16 vCPUs (AMD EPYC).", "Together these used 10 vCPU-minutes."]}}